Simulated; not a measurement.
{"formula": "Y2Ni7", "space_group": "P6_3/mmc", "property": "magnetic ground state among collinear orders", "method": {"name": "r²SCAN", "program": "dft", "known_error": "On metals of V to Ni other than oxides and halides in our tests, it told rightly whether a magnet has a net moment or is an antiferromagnet in 82 of 96, made strong magnets' net moments 14% too large on average, and gave moments to 13 of 22 that have no magnetic order. Its competing phases and elements may have used any of our builds. Put on one zero, their energies agreed within 0.13 meV per atom in nine of ten, but about one magnetic run in fifty ended in another state."}, "notes": ["The moments are spins alone, and a site's is that within a sphere whose radius is about 0.4 of its atom's shortest bond.", "A label such as Y1 counts that element's sites, in the structure's order.", "Moments that are too large can reverse the polarisation's sign, as they do in iron.", "In our tests r²SCAN made most magnetic metals' net moments too large, a few by over half. A weak moment can be several times too large, and even a large one may not be real."], "caution": "Some of these results are doubtful; see the notes after them.", "structure": {"cell": {"a": 4.897, "c": 23.954}, "sites": [["Y", "4f", "1/3", "2/3", 0.0296], ["Y", "4f", "1/3", "2/3", 0.1743], ["Ni", "2a", 0, 0, 0], ["Ni", "4e", 0, 0, 0.1678], ["Ni", "4f", "1/3", "2/3", 0.6676], ["Ni", "6h", 0.8333, 0.6666, 0.25], ["Ni", "12k", 0.1669, 0.3338, 0.5863]], "relaxed_in": "r²SCAN", "starting_structure": "a calculated one from the Materials Project"}, "values": {"magnetic_order": "ferromagnetic", "kind_of_order_is_decided_in_this_method": false, "net_moment_μB_per_formula_unit": 1.75, "magnetisation_T": 0.16, "site_moments_μB": {"Y1": -0.06, "Y2": -0.06, "Ni1": 0.16, "Ni2": 0.37, "Ni3": 0.31, "Ni4": 0.48, "Ni5": 0.27}, "spin_polarisation_at_fermi_level_percent": -44, "list_of_orders": [{"order": "parallel spins", "energy_meV_per_magnetic_atom": 0}, {"order": "spins opposed in half of the Ni5–Ni5 pairs at 4.37 Å and none of the Ni4–Ni4 pairs at 4.90 Å", "energy_meV_per_magnetic_atom": 0.6}, {"order": "spins opposed in all of the Ni5–Ni5 pairs at 4.37 Å and none of the Ni4–Ni4 pairs at 4.90 Å", "energy_meV_per_magnetic_atom": 1.0}]}, "measured": ["Measured on Y2Ni7 (R-3m): net moment 0.0622 μB/atom.", "Measured on Y2Ni7 (phase not stated): saturation moment per atom 0.0456 μB.", "Measured on Y2Ni7 (phase not stated): saturation moment per atom 0.0257 μB (magnetic measurement)."], "ground_state": {"method": "r²SCAN", "program": "dft", "energy_above_hull_meV_per_atom": 0}, "notes_on_the_results": {"notes": ["By their coarse meshes of k-points, the list's energies can be several meV off.", "The polarisation is averaged over about 0.1 eV, and is negative since it favours the minority spin.", "The magnetic order is undecided, since the lowest states are too close to rank with confidence. One of them has opposed spins and no net moment, and the values are for another. DFT often gives a metal weak moments that the real one lacks, so this one's may not be real.", "This is the lowest state found from 86 collinear starts. The list's distances and energies, per magnetic atom, are from rougher runs with fewer k-points, on the structure relaxed from parallel spins. With the full k-points, and relaxed only where that promised a gain, the best other state lies 0.8 meV per magnetic atom higher. The list leaves out further states, from +14.7 up. The atoms that count as magnetic here are 93% of the Ni."]}}